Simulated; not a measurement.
{"material": "La2Ni5C3", "space_group": "P4/mbm (127)", "method": "Plane-wave PAW DFT in our DFT code, on a perfect, fully ordered crystal, which may really be disordered, or stable only at another pressure or temperature. The main method, r²SCAN, relaxed it at 0 K within its space group, and searched its primitive cell for a lower electronic or magnetic state. Its Fermi surface is in r²SCAN, PBEsol, LAK (the meta-GGA of Lebeda, Aschebrock and Kümmel), HSE06 and r²SCAN with spin–orbit coupling, all from that structure and any moments, with no further search. Spin–orbit coupling is left out unless it's named. The interpolated bands were cut into sheets at a row of energies, for a thermal mean at 295 K, and Chambers's formula was summed over the electrons' semiclassical orbits on them, without magnetic breakdown. Except in any section on phonons, the scattering isn't calculated. Every state is assumed to have either the same mean free path λ or the same relaxation time, whose size then cancels from the weak-field Hall coefficient. In r²SCAN with spin–orbit coupling the sheets are the program's coarser ones, since the run with the usual ones failed. The Hall tensors for assumed scattering in r²SCAN with spin–orbit coupling, at 295 K, and any bands' parts of them, come instead from further runs, in which our own code summed the weak-field limit of Chambers's formula over the sheets' triangles, with no orbits. Those sheets were cut at the usual accuracy.", "definitions": "The Hall tensor R is that of E = (R B) × J, and is negative for electrons. Its mean is a third of its trace. The Hall density is 1/|eR|, from that mean, and counts the carriers only for a single round pocket. ρλ is the resistivity times an equal path, and its mean is that of the mean conductivity. The Hall mobility is the size of the mean R over the mean resistivity, so in an anisotropic metal it mixes directions. It's left out where the anisotropy is extreme, or puts it above the mobility for every choice of axes. The ballistic conductance is per area of the named plane. x lies along a, y in the plane of a and b, and z at right angles to both.", "tests": "Our tests, as shares of a Hall tensor's largest component (or of 0.5e-10 m³/C, if that is more), for assumed scattering: in the main method, finer meshes and sheets moved about 4,000 metals' tensors at 0 K by a median 0.3%, about one in 100 by over 10%, and the worst by 56%. Our own sum over the triangles stands in for the orbits where the usual sheets failed, where ρλ differs over tenfold between directions, or where the tensors at 0 and 295 K lie very far apart. In PBEsol, VASP with BoltzTraP2 repeated 131 cells of up to 8 atoms within a median 2.5% for equal paths and 5% for equal times, though a tenth were over about 20% off, and the worst 73%. The finer settings moved the mean transverse magnetoresistance at 100 T nm by a median 0.3% of itself and up to 20%, where it's over 0.001%. HSE06's k-mesh is twice as coarse as the others', and neither it nor the phonons' meshes were tested.", "lab_check": "Our Hall coefficients missed their lab check, which was fixed beforehand for equal paths. In 15 nonmagnetic compounds at room temperature, two of them silicides and none an aluminide, the main method's differed from the measured ones by a median 59%, with one sign wrong, and 5 of 14 elements' signs were wrong too. For equal times the compounds' differed by 57%, with no sign wrong. With the phonons' own scattering they differed by 39%, with no sign wrong, in the 14 that gave a value. Most of the measurements are of films or were read off figures, and three doubtful ones were left out. Other studies of three of our worst misses, which we looked for only afterwards, differ from those used by up to tenfold and lie nearer to ours, so these figures may overstate our errors up to twofold.", "with_the_phonons'_scattering": "Its phonons weren't calculated, so its stability is unchecked too.", "Hall_coefficient_at_295_K_for_assumed_scattering_1e-10_m3_C": {"r²SCAN": {"equal_mean_free_paths": {"field along a": 27.8, "field along c": 49.7, "mean": 35.1}, "equal_relaxation_times": {"field along a": 66.7, "field along c": 86.4, "mean": 73.3}}, "PBEsol": {"equal_mean_free_paths": {"field along a": 16.7, "field along c": 39.1, "mean": 24.2}, "equal_relaxation_times": {"field along a": 51.2, "field along c": 64.1, "mean": 55.5}}, "LAK": {"equal_mean_free_paths": {"field along a": 31.4, "field along c": 53.6, "mean": 38.8}, "equal_relaxation_times": {"field along a": 73.6, "field along c": 102.0, "mean": 83.0}}, "HSE06": {"equal_mean_free_paths": {"field along a": 2.68, "field along c": 49.0, "mean": 18.1}, "equal_relaxation_times": {"field along a": 21.2, "field along c": 71.3, "mean": 37.9}}, "r²SCAN with spin–orbit coupling": {"equal_mean_free_paths": {"field along a": 30.3, "field along c": 55.3, "mean": 38.7}, "equal_relaxation_times": {"field along a": 69.2, "field along c": 102.0, "mean": 80.0}}}, "its_mean_for_equal_paths": {"sign": "All 5 methods with a value have it positive, though they share that assumption.", "range_across_methods_1e-10_m3_C": 20.7, "as_percent_of_their_mean_size": 67.0}, "from_that_mean": {"r²SCAN": {"sign": "as of holes", "Hall_density_1e22_per_cm3": 0.178, "Hall_density_per_atom": 0.0245, "Hall_mobility_for_each_nm_of_path_cm2_V_s": 4.52}, "PBEsol": {"sign": "as of holes", "Hall_density_1e22_per_cm3": 0.258, "Hall_density_per_atom": 0.0356, "Hall_mobility_for_each_nm_of_path_cm2_V_s": 3.45}, "LAK": {"sign": "as of holes", "Hall_density_1e22_per_cm3": 0.161, "Hall_density_per_atom": 0.0222, "Hall_mobility_for_each_nm_of_path_cm2_V_s": 4.52}, "HSE06": {"sign": "as of holes", "Hall_density_1e22_per_cm3": 0.345, "Hall_density_per_atom": 0.0475, "Hall_mobility_for_each_nm_of_path_cm2_V_s": 2.43}, "r²SCAN with spin–orbit coupling": {"sign": "as of holes", "Hall_density_1e22_per_cm3": 0.161, "Hall_density_per_atom": 0.0222, "Hall_mobility_for_each_nm_of_path_cm2_V_s": 4.53}}, "by_band_in_r²SCAN_for_equal_paths": {"about": "The bands near the Fermi level, upwards in energy, but for those with next to no part. Two that a screw axis sticks together on a face of the zone count as one.", "bands": [{"percent_of_the_conductivity": 0.1, "part_of_the_mean_Hall_coefficient_1e-10_m3_C": 0.171}, {"percent_of_the_conductivity": 60.5, "part_of_the_mean_Hall_coefficient_1e-10_m3_C": 61.0}, {"percent_of_the_conductivity": 39.4, "part_of_the_mean_Hall_coefficient_1e-10_m3_C": -26.1}, {"percent_of_the_conductivity": 0.0, "part_of_the_mean_Hall_coefficient_1e-10_m3_C": -0.007}]}, "magnetoresistance": {"about": "The rise of the resistivity in a field, in % and to no finer than 0.001, for equal paths. It depends only on the field times the path. A mean is over fields and currents along x, y and z. These values have no lab check.", "transverse_mean": {"r²SCAN": {"100 T nm": 4.2, "1000 T nm": 110.0}, "PBEsol": {"100 T nm": 4.4, "1000 T nm": 99.0}, "LAK": {"100 T nm": 3.7, "1000 T nm": 100.0}, "HSE06": {"100 T nm": 3.0, "1000 T nm": 79.0}, "r²SCAN with spin–orbit coupling": {"100 T nm": 3.9, "1000 T nm": 110.0}}, "longitudinal_mean": {"r²SCAN": {"100 T nm": 1.6, "1000 T nm": 18.0}, "PBEsol": {"100 T nm": 1.9, "1000 T nm": 21.0}, "LAK": {"100 T nm": 1.3, "1000 T nm": 16.0}, "HSE06": {"100 T nm": 0.85, "1000 T nm": 11.0}, "r²SCAN with spin–orbit coupling": {"100 T nm": 1.3, "1000 T nm": 15.0}}, "in_r²SCAN_at_100_T_nm": {"field along x": {"current along x": 2.1, "current along y": 5.0, "current along z": 3.8}, "field along y": {"current along x": 5.0, "current along y": 2.1, "current along z": 3.8}, "field along z": {"current along x": 3.7, "current along y": 3.7, "current along z": 0.76}}}, "Fermi_surface": {"r²SCAN": {"rho_lambda_1e-16_ohm_m2": {"along a": 79.5, "along c": 74.1, "mean": 77.6}, "mean_speed_1e5_m_s": 2.05, "ballistic_conductance_1e15_S_m2": {"(001)": 0.0953, "(100)": 0.0963, "(110)": 0.0899, "(101)": 0.0982, "(111)": 0.0984}}, "PBEsol": {"rho_lambda_1e-16_ohm_m2": {"along a": 68.9, "along c": 72.5, "mean": 70.1}, "mean_speed_1e5_m_s": 1.9, "ballistic_conductance_1e15_S_m2": {"(001)": 0.101, "(100)": 0.11, "(110)": 0.104, "(101)": 0.105, "(111)": 0.106}}, "LAK": {"rho_lambda_1e-16_ohm_m2": {"along a": 91.9, "along c": 75.8, "mean": 85.8}, "mean_speed_1e5_m_s": 2.12, "ballistic_conductance_1e15_S_m2": {"(001)": 0.0895, "(100)": 0.0846, "(110)": 0.0781, "(101)": 0.0921, "(111)": 0.0912}}, "HSE06": {"rho_lambda_1e-16_ohm_m2": {"along a": 78.5, "along c": 67.6, "mean": 74.5}, "mean_speed_1e5_m_s": 3.14, "ballistic_conductance_1e15_S_m2": {"(001)": 0.0982, "(100)": 0.0979, "(110)": 0.0887, "(101)": 0.105, "(111)": 0.104}}, "r²SCAN with spin–orbit coupling": {"rho_lambda_1e-16_ohm_m2": {"along a": 88.6, "along c": 79.5, "mean": 85.4}, "mean_speed_1e5_m_s": 1.9, "ballistic_conductance_1e15_S_m2": {"(001)": 0.0877, "(100)": 0.0864, "(110)": 0.0812, "(101)": 0.0902, "(111)": 0.0903}}}, "at_0_K": {"Hall_coefficient_1e-10_m3_C": {"r²SCAN": {"equal_mean_free_paths": {"field along a": 80.6, "field along c": 66.2, "mean": 75.8}, "equal_relaxation_times": {"field along a": 144.0, "field along c": 108.0, "mean": 132.0}}, "PBEsol": {"equal_mean_free_paths": {"field along a": 78.2, "field along c": 58.2, "mean": 71.5}, "equal_relaxation_times": {"field along a": 159.0, "field along c": 94.9, "mean": 137.0}}, "LAK": {"equal_mean_free_paths": {"field along a": 87.2, "field along c": 63.4, "mean": 79.2}, "equal_relaxation_times": {"field along a": 146.0, "field along c": 122.0, "mean": 138.0}}, "HSE06": {"equal_mean_free_paths": {"field along a": -16.1, "field along c": 42.7, "mean": 3.5}, "equal_relaxation_times": {"field along a": 3.4, "field along c": 75.4, "mean": 27.4}}, "r²SCAN with spin–orbit coupling": {"equal_mean_free_paths": {"field along a": 96.3, "field along c": 75.7, "mean": 89.4}, "equal_relaxation_times": {"field along a": 138.0, "field along c": 138.0, "mean": 138.0}}}, "largest_change_of_a_component_with_finer_meshes_and_sheets_in_r²SCAN": {"equal_mean_free_paths": {"1e-10_m3_C": 0.22, "percent_of_the_largest_component": 0.3}, "equal_relaxation_times": {"1e-10_m3_C": 0.66, "percent_of_the_largest_component": 0.5}}}, "copper_calculated_likewise": {"Hall_coefficient_at_295_K_1e-10_m3_C": {"with_the_phonons'_scattering": {"r²SCAN": -0.399, "PBEsol": -0.389, "RPBE": -0.477}, "equal_mean_free_paths": {"r²SCAN": -0.357, "PBEsol": -0.358, "LAK": -0.35, "HSE06": -0.375}, "equal_relaxation_times": {"r²SCAN": -0.452, "PBEsol": -0.453, "LAK": -0.444, "HSE06": -0.472}}, "transverse_magnetoresistance_at_100_T_nm_percent": {"r²SCAN": 0.027, "PBEsol": 0.027, "LAK": 0.027, "HSE06": 0.028}}, "structure_in_r²SCAN": {"conventional_cell": {"lengths_A": [8.2669, 8.2669, 4.0316], "angles_deg": [90.0, 90.0, 90.0]}, "primitive_vectors_A": [[8.2669, 0.0, 0.0], [0.0, 8.2669, 0.0], [0.0, 0.0, 4.0316]], "fractional_sites": [["La", 0.1626, 0.6626, 0.0], ["La", 0.8374, 0.3374, 0.0], ["La", 0.3374, 0.1626, 0.0], ["La", 0.6626, 0.8374, 0.0], ["Ni", 0.0, 0.0, 0.0], ["Ni", 0.5, 0.5, 0.0], ["Ni", 0.075, 0.2127, 0.5], ["Ni", 0.925, 0.7873, 0.5], ["Ni", 0.7873, 0.075, 0.5], ["Ni", 0.2127, 0.925, 0.5], ["Ni", 0.425, 0.7127, 0.5], ["Ni", 0.575, 0.2873, 0.5], ["Ni", 0.7127, 0.575, 0.5], ["Ni", 0.2873, 0.425, 0.5], ["C", 0.0, 0.0, 0.5], ["C", 0.5, 0.5, 0.5], ["C", 0.4419, 0.9419, 0.5], ["C", 0.5581, 0.0581, 0.5], ["C", 0.0581, 0.4419, 0.5], ["C", 0.9419, 0.5581, 0.5]]}, "run_times": ["r²SCAN relaxation of the crystal, with a search for lower electronic states, in our DFT code (20 atoms): 437 s on 32 vCPUs (AMD EPYC 9755).", "r²SCAN Fermi sheets at 295 K, with their orbits in a magnetic field, in our DFT code (20 atoms): 427 s on 16 vCPUs (Intel Xeon).", "r²SCAN Fermi sheets at 0 K, with their orbits in a magnetic field, in our DFT code, 2 runs (20 atoms): 70 to 112 s each on 16 vCPUs (Intel Xeon).", "PBEsol Fermi sheets at 295 K, with their orbits in a magnetic field, in our DFT code (20 atoms): 176 s on 16 vCPUs (AMD EPYC).", "PBEsol Fermi sheets at 0 K, with their orbits in a magnetic field, in our DFT code (20 atoms): 43 s on 16 vCPUs (Intel Xeon).", "LAK Fermi sheets at 295 K, with their orbits in a magnetic field, in our DFT code (20 atoms): 184 s on 16 vCPUs (AMD EPYC).", "LAK Fermi sheets at 0 K, with their orbits in a magnetic field, in our DFT code (20 atoms): 36 s on 16 vCPUs (AMD EPYC).", "HSE06 Fermi sheets at 295 K, with their orbits in a magnetic field, in our DFT code (20 atoms): 194 s on 16 vCPUs (AMD EPYC).", "HSE06 Fermi sheets at 0 K, with their orbits in a magnetic field, in our DFT code (20 atoms): 256 s on 16 vCPUs (Intel Xeon).", "r²SCAN with spin–orbit coupling Fermi sheets at 295 K, with their orbits in a magnetic field, in our DFT code, in which at least one calculation stopped for want of memory: 508 s on 16 vCPUs (Intel Xeon).", "r²SCAN with spin–orbit coupling Fermi sheets at 295 K, with their orbits in a magnetic field, in our DFT code (20 atoms): 142 s on 16 vCPUs (AMD EPYC).", "r²SCAN with spin–orbit coupling Fermi sheets at 0 K, with their orbits in a magnetic field, in our DFT code (20 atoms): 250 s on 16 vCPUs (Intel Xeon).", "r²SCAN with spin–orbit coupling Fermi sheets at 295 K, for the sum over their triangles, in our DFT code (20 atoms): 1,282 s on 16 vCPUs (Intel Xeon)."]}